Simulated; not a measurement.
{"formula": "C8H6O2N2S4", "space_group": "P-1", "property": "orbital make-up of the electronic states", "method": {"name": "r²SCAN+rVV10, with Löwdin's projections of the states", "program": "our DFT code", "known_error": "In our tests on 61 crystals, our DFT code and VASP agreed within 0.05 eV on a centre and 1 point on a share nine times in ten, but another choice of orbitals often changes a share by 10 to 60% of itself, and typically moves a centre by 0.1 eV, or by 0.3 for an early metal's d and 0.7 for a metal's p."}, "notes": ["Our DFT code projects the states on free atoms' orbitals, made orthogonal by Löwdin's method, and our own script averages over energy, so counts and shares are approximate.", "A shell's centre is the mean energy of the middle 80% of its filled states, over all its element's atoms, and its marks are the means around their 10% and 90% points. Its count includes its share of the bonds, so a formally empty shell has one too.", "Energies are from the valence-band top, and states are counted down to −12 eV. A shell may have gaps between its marks, so its centre is a mean and needn't be a level. Weight in a distant band can pull a mark far out, and the centre too.", "The shares of the highest filled and the lowest empty state are means over any states that are degenerate with them. Those within 0.3 eV can differ, since a flatter band nearby can outweigh that state.", "The rest of the states lies in shells that aren't named, such as most elements' outer s, or in no orbital, as between the atoms."], "caution": "Some of these results are doubtful; see the notes after them.", "structure": {"cell": {"a": 4.685, "b": 5.493, "c": 10.492, "alpha": 82.37, "beta": 82.49, "gamma": 86.12}, "sites": [["C", "2i", 0.0401, 0.2569, 0.3576], ["C", "2i", 0.0844, 0.0271, 0.443], ["C", "2i", 0.2507, 0.4734, 0.1473], ["C", "2i", 0.4417, 0.0717, 0.2451], ["H", "2i", 0.0678, 0.5984, 0.1724], ["H", "2i", 0.2319, 0.4042, 0.0562], ["H", "2i", 0.4513, 0.5674, 0.1384], ["O", "2i", 0.1526, 0.5873, 0.6226], ["N", "2i", 0.2494, 0.269, 0.2505], ["S", "2i", 0.2944, 0.9628, 0.8715], ["S", "2i", 0.372, 0.8482, 0.3798]], "relaxed_in": "r²SCAN+rVV10", "starting_structure": "a measured one from the Crystallography Open Database"}, "values": {"filled_shells": {"C 2p": {"electrons_per_atom": 2.5, "centre_eV": -5.98, "lower_mark_eV": -10.1, "upper_mark_eV": -3.0}, "H 1s": {"electrons_per_atom": 0.6, "centre_eV": -5.6, "lower_mark_eV": -8.9, "upper_mark_eV": -3.3}, "O 2p": {"electrons_per_atom": 4.6, "centre_eV": -4.07, "lower_mark_eV": -7.2, "upper_mark_eV": -1.7}, "N 2p": {"electrons_per_atom": 3.1, "centre_eV": -6.32, "lower_mark_eV": -11.2, "upper_mark_eV": -1.5}, "S 3p": {"electrons_per_atom": 4.0, "centre_eV": -2.78, "lower_mark_eV": -6.8, "upper_mark_eV": -0.5}}, "shares_within_0.3_eV_of_the_valence_band_top_percent": {"S 3p": 77, "C 2p": 15, "N 2p": 3, "O 2p": 3, "the rest": 1}, "shares_within_0.3_eV_of_the_conduction_band_bottom_percent": {"C 2p": 55, "S 3p": 23, "O 2p": 19, "the rest": 3}, "shares_of_the_highest_filled_state_percent": {"S 3p": 76, "C 2p": 16, "N 2p": 3, "O 2p": 3, "the rest": 1}, "shares_of_the_lowest_empty_state_percent": {"C 2p": 61, "O 2p": 21, "S 3p": 15, "the rest": 3}}, "ground_state": {"method": "r²SCAN+rVV10", "program": "our DFT code", "energy_above_hull_meV_per_atom": 214, "magnetic_order": "none"}, "notes_on_the_results": {"notes": ["What a shell has below the lowest energy that is counted, as in the 2s bands of N, O and F, is left out, so its count can be short. That limit may run through a band here, so the marks and centres of C 2p and N 2p may depend on it.", "The remaining notes are on the crystal's structure and ground state.", "Its volume ends 6% smaller than in the measured structure from which it began. The calculation leaves out thermal and zero-point expansion.", "In our tests on crystals of molecules, so narrow a gap in r²SCAN+rVV10 was typically 25 to 40% narrower than HSE06's, which may itself be too narrow."]}, "run_times": {"this_property": ["Our DFT code, r²SCAN+rVV10 single point with density of states (22 atoms, 90 k-points, 720-point k-mesh for the density of states): 30 s on 16 vCPUs (AMD EPYC)."]}}